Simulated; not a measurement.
{"formula": "Cd3O2Cl2", "space_group": "P2_1/c", "property": "band gap under pressure", "method": {"name": "r²SCAN, from cells of slightly less and more volume with the shape and atoms relaxed, at 0 K", "program": "dft", "known_error": "In our tests of r²SCAN on nine mostly stiff crystals without moments, the gap's dE/d ln V was on average 1.0 eV from the measured one and its dE/dP 7 meV per GPa, though a soft crystal's error per GPa can be many times that."}, "notes": ["The remaining notes are on the crystal's structure and ground state.", "The gap of an oxide of Zn, Cd, In or tetravalent Sn in r²SCAN is often half the real one."], "values": {"gap_slope_with_pressure_meV_per_GPa": 24.4, "gap_slope_with_log_volume_eV": -1.81, "least_direct_gap_slope_with_log_volume_eV": -2.25, "hydrostatic_bulk_modulus_GPa": 74.3}, "structure": {"cell": {"a": 6.403, "b": 6.725, "c": 6.69, "beta": 115.81}, "sites": [["Cd", "2a", 0, 0, 0], ["Cd", "4e", 0.4126, 0.1281, 0.7718], ["O", "4e", 0.3324, 0.1132, 0.0636], ["Cl", "4e", 0.1923, 0.6346, 0.9332]], "relaxed_in": "r²SCAN", "starting_structure": "a calculated one from the Materials Project"}, "ground_state": {"method": "r²SCAN", "program": "dft", "energy_above_hull_meV_per_atom": 0, "band_gap_eV": 1.78, "magnetic_order": "none"}, "notes_on_the_results": {"notes": ["With 2% less and more volume (steps of 0.02 in ln V), and the shape and atoms relaxed, the pressure changes by +1.55 and −1.42 GPa, which is a bulk modulus of 74.3 GPa. Each 1% of volume changes a by 0.44%, b by 0.26% and c by 0.34%, and the angles too.", "The r²SCAN gap changes by +37 meV when squeezed and by −36 meV when stretched, so dE/d ln V is −1.81 eV and dE/dP is 24.4 meV per GPa.", "The least direct gap changes by +44 meV when squeezed and by −46 meV when stretched, so its dE/d ln V is −2.25 eV and its dE/dP is 30.2 meV per GPa."]}, "run_times": {"this_property": ["r²SCAN relaxation in a fixed cell, 7 runs (14 atoms, 144 k-points): from 10 s (1 step) to 20 s (4 steps) on 16 vCPUs (AMD EPYC), summing to 1.9 min.", "r²SCAN single point with band energies, 3 runs (14 atoms, bands at 61 k-points): from 8 s (36 k-points) to 11 s (32 k-points) on 16 vCPUs (AMD EPYC), summing to 28 s.", "Together these used 37 vCPU-minutes."]}}